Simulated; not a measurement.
{"formula": "HoVO4", "space_group": "I4_1/amd", "property": "orbital make-up of the electronic states", "method": {"name": "r²SCAN, with Löwdin's projections of the states", "program": "our DFT code", "known_error": "In our tests on 61 crystals, our DFT code and VASP agreed within 0.05 eV on a centre and 1 point on a share nine times in ten, but another choice of orbitals often changes a share by 10 to 60% of itself, and typically moves a centre by 0.1 eV, or by 0.3 for an early metal's d and 0.7 for a metal's p."}, "notes": ["Our DFT code projects the states on free atoms' orbitals, made orthogonal by Löwdin's method, and our own script averages over energy, so counts and shares are approximate.", "A shell's centre is the mean energy of the middle 80% of its filled states, over all its element's atoms, and its marks are the means around their 10% and 90% points. Its count includes its share of the bonds, so a formally empty shell has one too.", "What a shell has below the lowest energy that is counted, as in the 2s bands of N, O and F, is left out, so its count can be short.", "Energies are from the valence-band top, and states are counted down to −12 eV. A shell may have gaps between its marks, so its centre is a mean and needn't be a level. Weight in a distant band can pull a mark far out, and the centre too.", "The shares of the highest filled and the lowest empty state are means over any states that are degenerate with them. Those within 0.3 eV can differ, since a flatter band nearby can outweigh that state.", "The rest of the states lies in shells that aren't named, such as most elements' outer s, or in no orbital, as between the atoms. Most metals' empty p shells aren't projected on, so their neighbours' counts and shares take in part of that weight.", "The d shell of Ho is wide enough to take in part of the neighbours' states, so its weight in the filled states can be too high.", "The remaining notes are on the crystal's structure and ground state.", "Ho is calculated as trivalent, with its 4f electrons held in the core, so their moment and levels are left out. Its PAW file is pslibrary's, regenerated with an added f projector that was set by agreement with VASP.", "The gap in r²SCAN is usually too narrow, but the 4f levels that are left out, above all Pr's and Tb's, can really lie inside a wide gap, and make the real one narrower still."], "caution": "The crystal's structure or ground state is in some doubt; see the notes after the results.", "values": {"filled_shells": {"Ho 5d": {"electrons_per_atom": 1.1, "centre_eV": -2.63, "lower_mark_eV": -3.8, "upper_mark_eV": -1.0}, "V 3d": {"electrons_per_atom": 2.9, "centre_eV": -3.03, "lower_mark_eV": -3.9, "upper_mark_eV": -1.9}, "O 2p": {"electrons_per_atom": 4.8, "centre_eV": -1.96, "lower_mark_eV": -3.7, "upper_mark_eV": -0.5}}, "shares_within_0.3_eV_of_the_valence_band_top_percent": {"O 2p": 98, "Ho 5d": 1, "the rest": 1}, "shares_within_0.3_eV_of_the_conduction_band_bottom_percent": {"V 3d": 70, "Ho 5d": 17, "O 2p": 12, "the rest": 1}, "shares_of_the_highest_filled_state_percent": {"O 2p": 99, "the rest": 1}, "shares_of_the_lowest_empty_state_percent": {"V 3d": 71, "Ho 5d": 20, "O 2p": 8}}, "structure": {"origin_choice": 2, "cell": {"a": 7.09, "c": 6.25}, "sites": [["Ho", "4a", 0, 0.75, 0.125], ["V", "4b", 0, 0.25, 0.375], ["O", "16h", 0, 0.0653, 0.2001]], "relaxed_in": "r²SCAN", "starting_structure": "a measured one from the Crystallography Open Database"}, "ground_state": {"method": "r²SCAN", "program": "our DFT code", "energy_above_hull_meV_per_atom": 0, "magnetic_order_without_4f_moments": "none"}, "notes_on_the_results": {"notes": ["The remaining notes are on the crystal's structure and ground state.", "Only estimates put some other structures of this formula higher, so one may still be lower. They rest partly on a stored DFT result in our DFT code's r²SCAN+rVV10, shifted by a fit to the scale of our DFT code's r²SCAN, and partly on structures that a learned potential relaxed, and DFT didn't."]}, "run_times": {"this_property": ["Our DFT code, r²SCAN single point with density of states (12 atoms, 6×6×6 k-mesh, 12×12×12 k-mesh for the density of states): 10 s on 16 vCPUs (AMD EPYC)."]}}